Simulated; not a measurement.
{"formula": "AgBi2F12", "space_group": "P-1", "property": "lattice thermal conductivity", "of": {"temperature_K": 600}, "method": {"name": "the phonons' Boltzmann equation with three-phonon, four-phonon and isotope scattering but none by spins, and wave-like tunnelling between branches, on forces from r²SCAN+rVV10", "program": "The DFT code, phono3py 4.13 and FourPhonon 1.3, with our own scripts for the force constants", "known_error": "In our tests near 300 K, some in PBEsol, crystals that were too anharmonic for this method or had imaginary modes came out at 0.3 to 4 times the measured value."}, "notes": ["The forces are those of the antiferromagnetic state that was calculated, at 0 K. Heat that the spins carry is left out, and so is their scattering of phonons. That scattering would lower the lattice's part, above all where the spins are disordered. In our test at 300 K, MnF₂, MnO and MnTe, and NiO and Fe₂O₃ with a U, came out at 0.7 to 1.4 times their measured conductivities, but Cr₂O₃ at 3.4 times.", "Wavevectors q are in the reciprocal axes of the conventional cell.", "The vibrations are calculated without spin–orbit coupling, which can shift them with such heavy atoms.", "The remaining notes are on the crystal's structure and ground state.", "Without a U, the gap in r²SCAN+rVV10 of a compound with moments on an open d shell can be several times too narrow.", "r²SCAN+rVV10 can choose the wrong magnetic order, or give one to a crystal that really has none."], "caution": "Some of these results are doubtful; see the notes after them.", "values": {"conductivity_W_per_m_K": null}, "structure": {"cell": {"a": 5.022, "b": 5.493, "c": 8.687, "alpha": 76.87, "beta": 89.71, "gamma": 66.81}, "sites": [["Ag", "1a", 0, 0, 0], ["Bi", "2i", 0.2293, 0.5283, 0.7188], ["F", "2i", 0.1854, 0.2384, 0.2785], ["F", "2i", 0.1668, 0.2657, 0.6167], ["F", "2i", 0.1946, 0.2806, 0.9344], ["F", "2i", 0.2959, 0.7486, 0.8712], ["F", "2i", 0.3133, 0.7605, 0.5342], ["F", "2i", 0.3457, 0.7027, 0.2207]], "relaxed_in": "r²SCAN+rVV10", "starting_structure": "a measured one from the Crystallography Open Database"}, "ground_state": {"method": "r²SCAN+rVV10", "program": "dft", "energy_above_hull_meV_per_atom": 0, "magnetic_order": "antiferromagnetic"}, "notes_on_the_results": {"notes": ["The conductivity isn't settled, since at 600 K the calculated widths of its phonons are on average 16.6% of their frequencies, counting none as over 100%, and we trust this perturbation theory only up to 8%. Without four-phonon scattering, whose calculated rates are unsure once they are so high, the mean width would be 8.5%. The fitted force constants give no imaginary phonon.", "Much of the heat would pass by tunnelling between modes, which this method overestimates in a crystal of weakly bound layers, chains or molecules. The solution itself came to 0.67 W/(m K), as a mean over directions. That and the figures below may be far off, and count as no values. In our tests, crystals that were too anharmonic mostly came out at 0.4 to 0.9 times their measured conductivities, but CuI at 4 times. The force constants were fitted to the forces in 70 randomly displaced supercells, with Born charges found by perturbation theory with PBEsol+U, on the crystal as relaxed in that, with a U of 5 eV on Ag.", "By direction, the solution came to 0.64 W/(m K) along a, 0.76 along b and 0.65 along c, and its principal values are 0.54, 0.71 and 0.76. The lowest lies 36° from the normal to b and c. The lowest isn't settled, since much of it is tunnelling between modes, which this method overestimates across weakly bound layers or chains.", "The heat capacity is 2.78 MJ/(m³ K). In displacements as large as classical thermal motion's, the cubic forces are 29% of the harmonic ones. The strongest bonds set that figure, which says little of a loosely held atom. Over all the modes, most of which carry little heat, the phonons' widths are on average 16.6% of their frequencies, and would be 8.5% without four-phonon scattering. Four-phonon collisions make 35% of the scattering of those that carry the heat.", "Half of the heat is carried by phonons below 31 cm⁻¹, and nine tenths below 191, in a spectrum that reaches 608 and whose widest gap runs from 541 to 571. Half is carried by free paths of over 2.1 nm, in modes that hold 1.4% of the heat capacity. Half is carried by phonons that are faster than 1.4 km/s, and half by those that live longer than 1.5 ps. These medians follow whichever modes still carry the heat, so more scattering can raise them.", "By frequency, in steps of 50 cm⁻¹ from zero, the shares of the heat are 70, 12, 5, 4, 2, 0, 0, 1 and 2%, with 3% above 450. By branch, counted from the lowest at each wavevector, the first 6 carry 26, 24, 20, 3, 2 and 2%, and the other 39 together 23%.", "These are the 8 modes with the largest shares of the heat on this mesh of 495 wavevectors, each with its number of equivalent wavevectors, its frequency, speed and lifetime, and their joint share: branch 1 at q = (1/11, 0, 0), ×2, 7 cm⁻¹, 1.9 km/s, 14 ps, 2.5%; branch 3 at q = (0, 1/9, 0), ×2, 21 cm⁻¹, 2.7 km/s, 5.7 ps, 2.3%; branch 2 at q = (1/11, 1/9, 0), ×2, 12 cm⁻¹, 1.8 km/s, 9.4 ps, 1.7%; branch 1 at q = (0, 1/9, 0), ×2, 9 cm⁻¹, 1.5 km/s, 14 ps, 1.7%; branch 3 at q = (1/11, 1/9, 0), ×2, 20 cm⁻¹, 2.6 km/s, 4.0 ps, 1.6%; branch 2 at q = (0, 1/9, 0), ×2, 11 cm⁻¹, 1.5 km/s, 11 ps, 1.4%; branch 3 at q = (0, 0, 1/5), ×2, 21 cm⁻¹, 2.6 km/s, 3.2 ps, 1.4%; branch 2 at q = (1/11, 0, 0), ×2, 11 cm⁻¹, 1.6 km/s, 9.1 ps, 1.2%. The modes nearest Γ also stand for the longer waves that the mesh misses, so their shares, and those of the lowest frequencies, depend on the mesh. The four-phonon rates are sampled at random, so the lifetime and share of a mode that is scattered mostly that way can be far off.", "It would be 27% higher without four-phonon scattering, the same with one isotope of each element, and the same by relaxation times, which treat every collision as resisting the flow. Tunnelling between modes gives 64% of it, or 0.42 W/(m K), which is left out of the shares of the heat above. Our own correction for the longest sound waves, which phono3py's mesh samples poorly, gives 4% of the conductivity. In grains of 100 nm, whose walls scatter every phonon, it is 0.65 W/(m K), or 97% as much. Of the heat in those grains, tunnelling aside, half is carried below 33 cm⁻¹ and nine tenths below 198, and the lowest three branches carry 68%. Tunnelling isn't calculated again for the mean values without four-phonon scattering, with one isotope of each element and in grains, but is held at 0.42 W/(m K).", "By the fitted force constants, the lowest optical mode at Γ is 55 cm⁻¹, with 68% of its kinetic energy on Bi and 32% on F; and the lowest mode of the waves that double the cell, at q = (0, 0, 1/2), is 22 cm⁻¹, with 56% of its kinetic energy on Bi, 27% on F and 17% on Ag. Under 40 cm⁻¹ the fit can be off by tens of cm⁻¹, and can hide a weak instability.", "At 600 K its phonons are strongly damped. Heat then also shifts their frequencies, which is left out, and can change the value by a third or more.", "A separate calculation of its harmonic spectrum, by frozen waves, found no imaginary mode at its own wavevectors.", "The remaining notes are on the crystal's structure and ground state.", "Its volume ends 6% smaller than in the measured structure from which it began. The calculation leaves out thermal and zero-point expansion."]}, "run_times": {"this_property": ["Drawing of randomly displaced supercells: 5 s on 4 vCPUs (AMD EPYC).", "r²SCAN+rVV10 single point, 74 runs (spin-polarised): from 22 s (90 atoms, 4 k-points) to 4.2 min (150 atoms, 9 k-points) on 16 vCPUs, summing to 87 min.", "PBEsol+U single point, 2 runs (30 atoms, 24 k-points, spin-polarised): 7 to 10 s each on 16 vCPUs (AMD EPYC).", "PBEsol+U search for the lowest filling of the orbitals (30 atoms, 8 k-points, spin-polarised, light settings): 13 s on 4 vCPUs (AMD EPYC).", "PBEsol+U relaxation, 3 runs (30 atoms, spin-polarised): from 18 s (24 k-points, 2 steps) to 39 s (24 k-points, 14 steps) on 16 vCPUs (AMD EPYC), summing to 87 s.", "PBEsol+U single point with band energies, 2 runs (30 atoms, 84 k-points, spin-polarised): 30 s (bands at 86 k-points) and 32 s (bands at 81 k-points) on 16 vCPUs (AMD EPYC).", "PBEsol+U DFPT permittivity and Born charges with their ground state (30 atoms, 36 k-points, 96-point k-mesh for the field's response in a reduced basis, spin-polarised): 13 min on 16 vCPUs (AMD EPYC).", "phono3py and FourPhonon, phonon Boltzmann transport with three-phonon scattering and randomly sampled four-phonon processes, after a fit of force constants to given forces (15 atoms, 495 three-phonon q-points): 9.4 min on 16 vCPUs (AMD EPYC).", "Together these used 30 vCPU-hours."]}}